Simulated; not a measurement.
{"formula": "TiO2", "space_group": "P4_2/mnm", "property": "a dopant's or impurity's charge states, levels and formation energy", "of": {"defect": "interstitial Co"}, "series": ["Guests between the atoms in TiO2 (P4_2/mnm)", "Co between the atoms in different crystals"], "results": {"r²SCAN": {"method": {"name": "r²SCAN supercell at one k-point, searched from several starting structures in PBEsol, corrected for its size, and set against HSE06's band edges, with the energies of the states that are stable or nearly so from a larger supercell of 192 atoms", "program": "VASP 6.6.1 for the supercells and the alignment of the band edges, and our DFT code for the host's permittivities, gap in HSE06 and competing phases, with our own scripts for the search, the relaxations and the size correction", "known_error": "As it's run here, against 10 measured levels of interstitials (all in Si or Ge), this method was 0.08 eV off on average, or 7% of the gap (18% at worst), where guessing mid-gap is 27% off. Any that it didn't find in the gap (2) count as at its edge. That passed our mark. The tests of the method as it's run here weren't blind: the calculation, and our rules for which values count, were refined after results on those cases had been seen, though nothing was fitted to them. Formation energies were checked only for 8 interstitial 3d metals in Si, and were 0.43 eV (16%) from measured ones on average, and mostly too low.", "formation_energies": "They are VASP's, all lowered by 0.26 eV, which is our DFT code's difference from it on single points at a charge of +3, each with its own elements. That is because VASP's PAW files here are lighter. At a charge of +4 the shifted energy still lies about 0.14 eV above our DFT code's."}, "values": {"host_band_gap_in_HSE06_eV": 3.38, "stable_charges": [4, 3, 2, 1, 0], "further_charges_may_be_stable": true, "transition_levels": [{"charges": "+4/+3", "above_valence_band_eV": 0.74, "below_conduction_band_eV": 2.64}, {"charges": "+3/+2", "above_valence_band_eV": 2.21, "below_conduction_band_eV": 1.16}, {"charges": "+2/+1", "above_valence_band_eV": 2.57, "below_conduction_band_eV": 0.81}, {"charges": "+1/0", "above_valence_band_eV": null, "below_conduction_band_eV": null}], "formation_energy_with_fermi_level_at_valence_band_top_eV": {"+4": -6.99, "+3": -6.25, "+2": -4.03, "+1": -1.46, "0": null}, "formation_energy_with_fermi_level_in_mid_gap_eV": -1.18, "growth_for_these_energies": {"favours_the_defect": "most", "chemical_potentials_from_elements_at_0_K_eV": {"Co": 0.0}, "in_equilibrium_with": ["elemental Co"]}, "unpaired_electrons": {"+4": 1, "+3": 0, "+2": 1, "+1": 2}, "capture_of_a_carrier": {"charge_before": 2, "captures": "hole", "zero_phonon_line_eV": 2.22, "relaxation_energy_eV": 0.93, "mean_phonon_energy_meV": 66, "huang_rhys_factor": 14.1, "classical_barrier_to_nonradiative_capture_eV": 0.44, "emission_peak_if_radiative_eV": 1.28, "emission_width_at_300_K_eV": 0.63}}, "bader_charges": {"method": "Bader's partition of r²SCAN's density in our DFT code, on VASP's structures and spins, in units of e. They are usually much smaller than formal charges.", "by_the_cell's_charge": {"+4": {"guest": 1.61, "nearest_neighbours": [{"element": "O", "count": 6, "mean_charge": -1.13, "in_the_perfect_crystal": -1.19}]}, "+3": {"guest": 1.43, "nearest_neighbours": [{"element": "O", "count": 6, "mean_charge": -1.18, "in_the_perfect_crystal": -1.19}]}, "+2": {"guest": 1.22, "nearest_neighbours": [{"element": "O", "count": 6, "mean_charge": -1.21, "in_the_perfect_crystal": -1.19}]}, "+1": {"guest": 1.06, "nearest_neighbours": [{"element": "O", "count": 6, "mean_charge": -1.23, "in_the_perfect_crystal": -1.19}]}}}, "second_code": {"method": "Our DFT code repeated the stable states in r²SCAN as single points on VASP's structures and spins, with its own PAW files and its own energies of the elements. It then searched each for a lower electronic state, with the spin free and the atoms held. The structures, the band edges, any change in a larger supercell and any hydrogen-like estimate are taken from the first calculation, so those aren't checked.", "levels_above_valence_band": {"(+4/+3)": {"VASP_eV": 0.74, "dft_eV": 0.88, "difference_as_percent_of_the_gap": 4.2}, "(+3/+2)": {"VASP_eV": 2.21, "dft_eV": 2.27, "difference_as_percent_of_the_gap": 1.7}, "(+2/+1)": {"VASP_eV": 2.57, "dft_eV": 2.64, "difference_as_percent_of_the_gap": 2.0}}, "formation_energy_from_the_elements_in_mid_gap": {"dft_eV": -1.18, "difference_as_percent": -27.5}, "search_by_charge": {"+4": "It found no state more than 0.05 eV lower.", "+3": "It found no state more than 0.05 eV lower.", "+2": "It found no state more than 0.05 eV lower.", "+1": "It found no state more than 0.05 eV lower."}}, "g0w0": {"method": "Our DFT code ran G₀W₀ from r²SCAN, without spin–orbit coupling, on the host's own cell, with a k-mesh of 5×3×3, and on the defect's closed shells, with the supercell's 78 sites and one k-point. A closed shell's quasiparticle gives the level with the atoms held, and our own code corrects that for the cell's size, taking its charge as a point. VASP's energy of the relaxation that follows is added where an electron leaves, and subtracted where one arrives. A level that takes several electrons at once is the mean of its steps. These levels weren't converged in the cell's size or checked against measurements, and a d or f level can depend strongly on the functional from which G₀W₀ starts.", "host's_gap_eV": 3.14, "levels": {"(+4/+3)": {"r²SCAN's_level_as_percent_of_HSE06's_gap": 22, "G₀W₀'s_level_above_its_valence_band_eV": 0.4, "as_percent_of_its_gap": 13, "steps": [{"from_charge": 3, "to_charge": 4, "G₀W₀'s_level_with_the_atoms_held_eV": -0.05, "r²SCAN's_relaxation_energy_eV": 0.51, "change_in_a_larger_supercell_eV": -0.06}]}, "(+3/+2)": {"r²SCAN's_level_as_percent_of_HSE06's_gap": 66, "G₀W₀'s_level_above_its_valence_band_eV": 2.2, "as_percent_of_its_gap": 70, "steps": [{"from_charge": 3, "to_charge": 2, "G₀W₀'s_level_with_the_atoms_held_eV": 2.96, "r²SCAN's_relaxation_energy_eV": 0.73, "change_in_a_larger_supercell_eV": -0.04}]}}}}, "HSE06": {"method": {"name": "HSE06 supercell at one k-point, with the atoms relaxed from where r²SCAN left them after a search in PBEsol, and also from where the other hybrid did, and corrected for its size, with r²SCAN's changes of energy in a larger supercell of 192 atoms", "program": "Our DFT code, after the semilocal runs in VASP 6.6.1, with our own scripts for the search, the relaxations and the size correction", "known_error": "As it's run here, against 9 measured levels of interstitials (all in Si or Ge), this method was 0.13 eV off on average, or 12% of the gap (28% at worst), where guessing mid-gap is 26% off. Any that it didn't find in the gap (2) count as at its edge. That missed our pass mark, since it lacked over a fifth of the levels. It gave no value for 1 more. The tests of the method as it's run here weren't blind: the calculation, and our rules for which values count, were refined after results on those cases had been seen, though nothing was fitted to them."}, "values": {"host_band_gap_eV": 3.42, "stable_charges": [4, 3, 2, 1, 0], "further_charges_may_be_stable": true, "transition_levels": [{"charges": "+4/+3", "above_valence_band_eV": 0.67, "below_conduction_band_eV": 2.74}, {"charges": "+3/+2", "above_valence_band_eV": 2.09, "below_conduction_band_eV": 1.33}, {"charges": "+2/+1", "above_valence_band_eV": 3.1, "below_conduction_band_eV": 0.32}, {"charges": "+1/0", "above_valence_band_eV": null, "below_conduction_band_eV": null}], "capture_of_a_carrier": {"charge_before": 4, "captures": "electron", "zero_phonon_line_eV": 2.74, "relaxation_energy_eV": 0.74, "mean_phonon_energy_meV": 82, "huang_rhys_factor": 9.1, "classical_barrier_to_nonradiative_capture_eV": 1.34, "emission_peak_if_radiative_eV": 2.0, "emission_width_at_300_K_eV": 0.61}}}, "DD-RSH-CAM": {"method": {"name": "DD-RSH-CAM supercell at one k-point, with the atoms relaxed from where r²SCAN left them after a search in PBEsol, and also from where the other hybrid did, and corrected for its size, with r²SCAN's changes of energy in a larger supercell of 192 atoms", "program": "Our DFT code, after the semilocal runs in VASP 6.6.1, with our own scripts for the search, the relaxations and the size correction", "known_error": "As it's run here, against 9 measured levels of interstitials (all in Si or Ge), this method was 0.23 eV off on average, or 20% of the gap (54% at worst), and mostly too high, where guessing mid-gap is 26% off. Any that it didn't find in the gap (2) count as at its edge. That missed our pass mark, since it lacked over a fifth of the levels. It gave no value for 1 more. The tests of the method as it's run here weren't blind: the calculation, and our rules for which values count, were refined after results on those cases had been seen, though nothing was fitted to them."}, "values": {"host_band_gap_eV": 4.12, "stable_charges": [4, 3, 2, 1, 0], "further_charges_may_be_stable": true, "transition_levels": [{"charges": "+4/+3", "above_valence_band_eV": 0.08, "below_conduction_band_eV": 4.04}, {"charges": "+3/+2", "above_valence_band_eV": 1.98, "below_conduction_band_eV": 2.14}, {"charges": "+2/+1", "above_valence_band_eV": 3.7, "below_conduction_band_eV": 0.41}, {"charges": "+1/0", "above_valence_band_eV": null, "below_conduction_band_eV": null}], "capture_of_a_carrier": {"charge_before": 3, "captures": "electron", "zero_phonon_line_eV": 2.14, "relaxation_energy_eV": 1.01, "mean_phonon_energy_meV": 84, "huang_rhys_factor": 12.0, "classical_barrier_to_nonradiative_capture_eV": 0.31, "emission_peak_if_radiative_eV": 1.13, "emission_width_at_300_K_eV": 0.72}}}}, "formation_energy_from_the_elements_in_mid_gap": {"about": "The guest comes from its element at 0 K, and any atom that it replaces returns to its own, so no compound limits their chemical potentials. The Fermi level is in the middle of HSE06's gap, and each method has its own lowest charge there. The elements have r²SCAN's structures and magnetic orders in each method, but for weak moments and moves worth under 0.05 eV, and any change that r²SCAN found in a larger supercell is added in each. Unless it's noted otherwise, the r²SCAN and rev-vdW-DF2 values are VASP's, shifted by our DFT code's difference from it on single points in r²SCAN. The HSE06 value comes from the same code and supercells as its levels, with no dispersion forces. The rev-vdW-DF2 value comes from single points in VASP on r²SCAN's structures and spins, at each charge within 0.5 eV of the lowest in r²SCAN. HSE06's and rev-vdW-DF2's formation energies haven't been checked against measurements. HSE06's value rests on elemental Co, and a hybrid is poorly suited to a magnetic metal. The shift of VASP's values is 0.26 eV downwards.", "r²SCAN": {"program": "VASP, shifted towards our DFT code", "charge": 3, "energy_eV": -1.18}, "HSE06": {"program": "our DFT code", "charge": 3, "energy_eV": -1.88, "by_charge_with_fermi_level_at_valence_band_top_eV": {"+4": -7.68, "+3": -7.01, "+2": -4.92, "+1": -1.82}}, "rev-vdW-DF2": {"program": "VASP, shifted towards our DFT code", "charge": 3, "energy_eV": -0.73}, "agreement": {"on_the_sign": "they agree", "spread_eV": 1.15, "spread_as_percent_of_the_mean_size": 91}}, "explaining_quantities": {"about": "These are for the first supercell, and the charges that came out stable, except those whose energy is only an estimate. Each functional relaxes from the last one's structure, and stops once it's predicted to gain under 8 meV more (16 in r²SCAN, after its first step), so distances may be a few hundredths of an Å off its own minimum, or still the last one's. One k-point can split bonds that should be equal, by as much as 6% for a soft centre in a narrow gap, and so a splitting of that size doesn't show a real distortion. A guest's move off its site may be false too. Orbitals are Kohn–Sham ones at the supercell's one k-point, which misses the band edges, and count from that functional's own valence-band top with no correction for the cell's charge, so they aren't transition levels. The nearest atoms needn't all be bonded.", "host_band_edges_on_r²SCAN's_structure_with_the_mean_potentials_aligned": {"r²SCAN": {"valence_band_top_eV": 0.0, "conduction_band_bottom_eV": 2.19}, "HSE06": {"valence_band_top_eV": -0.63, "conduction_band_bottom_eV": 2.75}}, "r²SCAN": {"moments_and_shares": "within VASP's atomic spheres", "by_charge": {"+4": {"nearest_atoms_Å": {"O": [1.84, 1.84, 1.88, 1.89, 1.89, 1.89]}, "largest_move_of_a_host_atom_Å": 0.35, "the_cell's_moment_μB": 1, "moment_on_the_guest_μB": 0.76, "highest_filled_orbital": {"eV": -0.24, "percent_on_the_guest": 1}, "lowest_empty_orbital": {"eV": 0.41, "percent_on_the_guest": 68}}, "+3": {"nearest_atoms_Å": {"O": [1.84, 1.84, 1.94, 1.94, 1.94, 1.95]}, "largest_move_of_a_host_atom_Å": 0.31, "the_cell's_moment_μB": 0, "highest_filled_orbital": {"eV": 0.01, "percent_on_the_guest": 69}, "lowest_empty_orbital": {"eV": 2.17, "percent_on_the_guest": 51}}, "+2": {"nearest_atoms_Å": {"O": [1.84, 1.84, 2.05, 2.05, 2.07, 2.07]}, "largest_move_of_a_host_atom_Å": 0.28, "the_cell's_moment_μB": 1, "moment_on_the_guest_μB": 0.97, "highest_filled_orbital": {"eV": 1.1, "percent_on_the_guest": 64}, "lowest_empty_orbital": {"eV": 2.35, "percent_on_the_guest": 33}}, "+1": {"nearest_atoms_Å": {"O": [1.93, 1.93, 2.11, 2.12, 2.12, 2.12]}, "largest_move_of_a_host_atom_Å": 0.28, "the_cell's_moment_μB": 2, "moment_on_the_guest_μB": 2.01, "highest_filled_orbital": {"eV": 1.39, "percent_on_the_guest": 57}, "lowest_empty_orbital": {"eV": 2.42, "percent_on_the_guest": 1}}}}, "HSE06": {"moments_and_shares": "Hirshfeld's and Voronoi's, in our DFT code", "by_charge": {"+4": {"nearest_atoms_Å": {"O": [1.77, 1.77, 1.9, 1.9, 1.91, 1.91]}, "largest_move_of_a_host_atom_Å": 0.34, "the_cell's_moment_μB": 1, "moment_on_the_guest_μB": 0.99, "highest_filled_orbital": {"eV": -0.23, "percent_on_the_guest": 1}, "lowest_empty_orbital": {"eV": 2.38, "percent_on_the_guest": 72}}, "+3": {"nearest_atoms_Å": {"O": [1.83, 1.83, 1.94, 1.94, 1.94, 1.94]}, "largest_move_of_a_host_atom_Å": 0.32, "the_cell's_moment_μB": 0, "highest_filled_orbital": {"eV": -0.21, "percent_on_the_guest": 4}, "lowest_empty_orbital": {"eV": 3.66, "percent_on_the_guest": 8}}, "+2": {"nearest_atoms_Å": {"O": [1.89, 1.89, 2.11, 2.11, 2.11, 2.11]}, "largest_move_of_a_host_atom_Å": 0.34, "the_cell's_moment_μB": 3, "moment_on_the_guest_μB": 2.59, "highest_filled_orbital": {"eV": 0.67, "percent_on_the_guest": 34}, "lowest_empty_orbital": {"eV": 3.61, "percent_on_the_guest": 6}}, "+1": {"nearest_atoms_Å": {"O": [1.94, 1.94, 2.14, 2.14, 2.14, 2.14]}, "largest_move_of_a_host_atom_Å": 0.28, "the_cell's_moment_μB": 2, "moment_on_the_guest_μB": 2.05, "highest_filled_orbital": {"eV": 1.65, "percent_on_the_guest": 55}, "lowest_empty_orbital": {"eV": 3.63, "percent_on_the_guest": 1}}}}, "DD-RSH-CAM": {"moments_and_shares": "Hirshfeld's and Voronoi's, in our DFT code", "by_charge": {"+4": {"nearest_atoms_Å": {"O": [1.78, 1.78, 1.91, 1.91, 1.91, 1.91]}, "largest_move_of_a_host_atom_Å": 0.35, "the_cell's_moment_μB": 1, "moment_on_the_guest_μB": 1.5, "highest_filled_orbital": {"eV": -0.25, "percent_on_the_guest": 0}, "lowest_empty_orbital": {"eV": 2.55, "percent_on_the_guest": 38}}, "+3": {"nearest_atoms_Å": {"O": [1.8, 1.8, 2.05, 2.05, 2.05, 2.05]}, "largest_move_of_a_host_atom_Å": 0.38, "the_cell's_moment_μB": 4, "moment_on_the_guest_μB": 3.29, "highest_filled_orbital": {"eV": -0.23, "percent_on_the_guest": 1}, "lowest_empty_orbital": {"eV": 4.02, "percent_on_the_guest": 34}}, "+2": {"nearest_atoms_Å": {"O": [1.88, 1.88, 2.11, 2.11, 2.11, 2.11]}, "largest_move_of_a_host_atom_Å": 0.34, "the_cell's_moment_μB": 3, "moment_on_the_guest_μB": 2.7, "highest_filled_orbital": {"eV": 0.16, "percent_on_the_guest": 20}, "lowest_empty_orbital": {"eV": 4.32, "percent_on_the_guest": 1}}, "+1": {"nearest_atoms_Å": {"O": [1.9, 1.9, 2.12, 2.12, 2.14, 2.14]}, "largest_move_of_a_host_atom_Å": 0.34, "the_cell's_moment_μB": 2, "moment_on_the_guest_μB": 2.62, "highest_filled_orbital": {"eV": 2.05, "percent_on_the_guest": 5}, "lowest_empty_orbital": {"eV": 4.32, "percent_on_the_guest": 0}}}}}, "structure": {"host": {"relaxed_in": "r²SCAN", "relaxed_by": "our DFT code", "cell": {"a": 4.596, "c": 2.953}, "sites": [["Ti", "2a", 0, 0, 0], ["O", "4f", 0.3046, 0.3046, 0]], "starting_structure": "a measured one from the Crystallography Open Database"}, "defect_in_r²SCAN": {"supercell_vectors_Å": [[9.193, 0.0, -2.953], [0.0, 4.596, -8.859], [4.596, 9.193, 0.0]], "the_16_nearest_atoms_from_the_guest_by_charge_Å": {"+4": [["O", -1.03, 1.52, 0.0], ["O", 1.03, -1.52, 0.0], ["O", -1.17, -0.73, 1.28], ["O", 1.17, 0.73, -1.29], ["O", 1.17, 0.73, 1.29], ["O", -1.17, -0.73, -1.29], ["Ti", -2.64, 0.07, 0.01], ["Ti", 2.64, -0.07, -0.01], ["Ti", -0.02, 2.43, 1.53], ["Ti", 0.03, -2.45, 1.5], ["Ti", 0.02, -2.44, -1.53], ["Ti", -0.02, 2.45, -1.5], ["O", -0.93, -3.17, 0.0], ["O", 0.93, 3.17, 0.0], ["O", 0.9, -1.43, 2.94], ["O", -0.91, 1.43, -2.94]], "+3": [["O", 1.03, -1.52, 0.0], ["O", -1.03, 1.52, 0.0], ["O", 1.22, 0.75, -1.31], ["O", -1.22, -0.75, 1.31], ["O", 1.22, 0.76, 1.31], ["O", -1.22, -0.76, -1.31], ["Ti", -2.6, 0.06, 0.01], ["Ti", 2.6, -0.06, -0.01], ["Ti", 0.01, -2.41, 1.5], ["Ti", -0.01, 2.42, -1.49], ["Ti", -0.01, 2.41, 1.51], ["Ti", 0.02, -2.41, -1.52], ["O", -0.93, -3.18, 0.0], ["O", 0.93, 3.18, 0.0], ["O", -0.9, 1.43, -2.94], ["O", 0.9, -1.42, 2.94]], "+2": [["O", -1.03, 1.52, 0.0], ["O", 1.03, -1.52, 0.0], ["O", -1.29, -0.81, -1.38], ["O", 1.29, 0.81, 1.38], ["O", -1.31, -0.81, 1.39], ["O", 1.3, 0.81, -1.39], ["Ti", -2.57, 0.04, 0.01], ["Ti", 2.57, -0.04, -0.01], ["Ti", -0.01, -2.38, 1.49], ["Ti", 0.01, 2.38, -1.5], ["Ti", 0.0, 2.38, 1.51], ["Ti", 0.0, -2.38, -1.52], ["O", -0.93, -3.18, 0.0], ["O", 0.93, 3.18, 0.0], ["O", -0.9, 1.42, -2.94], ["O", 0.9, -1.42, 2.94]], "+1": [["O", 1.1, -1.59, 0.0], ["O", -1.09, 1.59, 0.0], ["O", -1.34, -0.82, 1.41], ["O", -1.34, -0.82, -1.42], ["O", 1.34, 0.83, 1.41], ["O", 1.34, 0.83, -1.42], ["Ti", 2.56, -0.06, 0.0], ["Ti", -2.57, 0.07, -0.01], ["Ti", 0.01, -2.33, 1.47], ["Ti", -0.01, 2.35, -1.48], ["Ti", 0.0, -2.35, -1.49], ["Ti", 0.0, 2.36, 1.49], ["O", -0.92, -3.17, 0.0], ["O", 0.93, 3.18, -0.01], ["O", 0.91, -1.4, 2.94], ["O", -0.9, 1.42, 2.94]]}}}, "notes": {"on all the methods": ["Charges from +5 to +1 were calculated, in a supercell of 78 atoms whose images lie 9.7 Å apart. There, at one mean-value k-point, away from Γ, VASP relaxed 90 defect structures with PBEsol, and then, with r²SCAN, the best at each charge that the defect held. A relaxation stops, often at its first step in the second functional, once it is predicted to gain under 4 meV more in the first or 8 meV in the second (16 after its first step), and that gain is counted. One that runs out of steps may have up to 50 meV left. The size correction (after Kumagai and Oba) uses a static permittivity of over 200. Of the structures in PBEsol, 60 began from random places, at charges of +5, +4, +3, +2 and +1. Where PBEsol left other forms near the best there, the lowest few were relaxed in r²SCAN too. That stage found no clearly lower state that is counted.", "Only its likeliest places and some random ones were calculated, so a lower one may have been missed.", "A guest that takes a host atom's site, and leaves that atom between the others, can count as this defect too, but the search often misses such forms. The values aren't compared with those of the two as separate defects, which may cost less.", "Only the nearest neighbours are listed, so longer bonds may be left out.", "Every value leaves out spin–orbit coupling, which in r²SCAN hardly changes the host's gap.", "The host was relaxed with its symmetry kept. On a coarser k-mesh that both codes took, VASP's gap with the supercell's PAW files differs from our DFT code's in HSE06 by −0.077 eV (−2.3%), and in DD-RSH-CAM by −0.083 eV (−2.1%). The conduction-band bottom is set by our DFT code's gap, so depths below it from VASP's cells would change by as much against VASP's own.", "DD-RSH-CAM's share of exact exchange comes from the electronic permittivity in r²SCAN, and wasn't made self-consistent. Fitted to the screening in the random-phase approximation on r²SCAN's bands, its inverse range is 1.44 Å⁻¹.", "The search can still miss a lower structure. In 91 settled defects of a random sample, twelve further random starting structures at each charge that they held lowered the least energy at some Fermi level by over 0.1 eV in 11, in r²SCAN's first supercell. The median of those falls was 0.4 eV (17% of the gap), and the largest 1.9 eV. Counting unstable charges too, 27 of 424 states fell by over 0.1 eV. This record's values include no such further random structures.", "To scale any error here, 0.1 eV is 3% of this crystal's gap in HSE06. The tests and other runs of ours that the methods' notes cite mostly used earlier builds of the programs."], "on r²SCAN": ["At a charge of +2, HSE06's search found another spin lower, by up to 0.23 eV. That may not have been run or counted in r²SCAN, so its energy there may be too high, and a level wrong or missing.", "Aligned by the mean electrostatic potential, HSE06's valence-band top lies 0.63 eV below r²SCAN's, and its conduction-band bottom 0.56 eV above r²SCAN's, whose gap is 2.19 eV with the supercell's settings. Unless it is said below, a deep level stays put while those edges move, so its depth changes by that edge's shift.", "With r²SCAN, VASP also relaxed the states that are stable or nearly so in a larger supercell, of 192 atoms whose images lie 13.0 Å apart, and corrected them likewise. That changed their energies by −0.01 eV at +5, +0.13 eV at +4, +0.07 eV at +3, +0.03 eV at +2 and +0.02 eV at +1. The results include those changes, while the structures and the relaxation that follows a capture are the first cell's. Any other charge takes the change of the nearest one that was repeated. Counting from the valence-band top, the first cell alone gave (+4/+3) at 0.80 eV; (+3/+2) at 2.25 eV; (+2/+1) at 2.58 eV; (+1/0) not settled.", "The level (+1/0) isn't given: a further electron may well be held like the one before it, but this method can't show how deeply. It isn't known whether the defect can turn negative.", "At a charge of +3, it has 6 O at 1.84 to 1.95 Å. At a charge of +2, with one unpaired electron and 82% of the atoms' spin on one Co, it has 6 O at 1.84 to 2.07 Å. At a charge of +4, with one unpaired electron and 67% of the atoms' spin on one Co, it has 6 O at 1.84 to 1.89 Å. At a charge of +1, with two unpaired electrons and 77% of the atoms' spin on one Co, it has 6 O at 1.93 to 2.12 Å.", "At a charge of +2 the defect can capture a hole from the valence-band top, which frees 2.22 eV. The atoms then move, by 1.3 amu^½ Å in mass-weighted distance, and give 0.93 eV to phonons, so the emission peaks at 1.28 eV. Of that relaxation, 0.33 eV is the correction for the cell's size, mostly for the ions' polarisation beyond it. The motion and its forces are only those within the cell. By the forces that set off that motion, the phonons' mean energy is 66 meV, and so the Huang–Rhys factor is 14. That makes the band 0.59 eV wide at half its height in the cold, and 0.63 eV at 300 K. The two states' parabolas cross 0.44 eV up, which is the classical barrier to capture without light. Any error in HSE06's gap passes into these energies. Stiff modes rule the phonons' mean energy, so the Huang–Rhys factor is a lower bound. This isn't the light of a transition within Co's own d or f shells, which wasn't calculated. In our tests of an earlier version of this method in GaN, emission peaks were 0.15 to 0.9 eV too low, or 4 to 26% of its gap.", "Where Co has a partly filled d or f shell, its levels are less sure, since r²SCAN misplaces such a shell.", "These further numbers aren't settled. A state at a charge of +5 isn't counted, since a carrier is too loosely held for this method to be trusted on its energy. If it is counted, then by r²SCAN's own states, at +5, +4, +3, +2 and +1, (+5/+4) lies 0.04 eV above the valence-band top. A carrier in a wide orbital is counted from its band edge there, and moves with it from r²SCAN to HSE06. The energy of so spread a hole depends on the cell. At its one k-point, the perfect crystal's highest filled level lies 0.13 eV below the valence-band top.", "These numbers aren't settled, and are only for information. With the Fermi level at the valence-band top, the formation energy came out at 1.92 eV or less at a charge of 0. A bound isn't a run's energy, but that of the next charge with a weakly bound carrier added.", "With the Fermi level less than 2.08 eV above the valence-band top its energy is below zero, so it would form until it had pushed the Fermi level back.", "In such a compound of Ti, HSE06's gap may be too wide as well as too narrow, and the levels' depths err with it. The edges' error also passes into the formation energies of charged states, and of those with a shallow or localised carrier.", "The chemical potentials rest on energies at 0 K in r²SCAN, by our DFT code, of the elements, the host and any competing phases, each relaxed within its symmetry and searched for lower magnetic states in small cells. Those phases were picked from lists of known and predicted crystals by earlier calculations and learned potentials' estimates, so one may have been missed. Unmeasured cells that seem to be only the host with a little of the guest weren't counted."], "on HSE06": ["Our DFT code then relaxed the perfect cell and seven of the defect's structures in HSE06, on the same lattice. The perfect cell's atoms moved by up to 0.01 Å, which gained 0.06 eV, and the defect's structures were given the same moves beforehand. The valence-band top and the gap of 3.42 eV are HSE06's by our DFT code for the crystal's own cell, whose atoms were relaxed likewise, but on a k-mesh and with its symmetry kept. That widened the gap by 0.04 eV.", "At each structure's end our DFT code searched for a lower electronic state, with the net spin free. The atoms were held in that search, so it can miss a state that is lower only once they have moved. At a charge of +2 the state that counts is that search's, with three unpaired electrons, and lies 0.23 eV below the state with one unpaired electron from which the search began, which is part of its gain on relaxing.", "At a charge of +3 the defect was also relaxed from the structure and spin that it has in DD-RSH-CAM, which gave no clearly lower state that it holds tightly.", "With r²SCAN, VASP also relaxed the states that are stable or nearly so in a larger supercell, of 192 atoms whose images lie 13.0 Å apart, and corrected them likewise. That changed their energies by −0.01 eV at +5, +0.13 eV at +4, +0.07 eV at +3, +0.03 eV at +2 and +0.02 eV at +1. HSE06 wasn't run in that cell, and its energies at those charges are given the same changes. Any other charge takes the change of the nearest one that was repeated.", "As the Fermi level rises through the gap, the defect's charge goes from +4 to +3, then +2, then +1, then 0. (+4/+3) lies 0.67 eV above the valence-band top and 2.74 eV below the conduction-band bottom. (+3/+2) lies 2.09 eV above the valence-band top and 1.33 eV below the conduction-band bottom. (+2/+1) lies 3.10 eV above the valence-band top and 0.32 eV below the conduction-band bottom. (+1/0) isn't settled: at a charge of 0, a further electron may well be held like the one before it, but this method can't show by how much. It isn't known whether the defect can turn negative.", "Counting from the valence-band top, the study from r²SCAN's energies, in HSE06's gap of 3.38 eV on r²SCAN's structure, has (+4/+3) at 0.74 eV; (+3/+2) at 2.22 eV; (+2/+1) at 2.57 eV; (+1/0) not settled.", "At a charge of +3, it has 6 O at 1.83 to 1.94 Å. At a charge of +4, with one unpaired electron and 81% of the atoms' spin on one Co, it has 6 O at 1.77 to 1.91 Å. At a charge of +2, with three unpaired electrons and 86% of the atoms' spin on one Co, it has 6 O at 1.89 to 2.11 Å. At a charge of +1, with two unpaired electrons and 79% of the atoms' spin on one Co, it has 6 O at 1.94 to 2.14 Å.", "In HSE06 some of the charge is in a band at a charge of +5, so that state is left out.", "The defect's own relaxation in HSE06 gained 0.23 eV at +4, 0.10 eV at +3, 0.28 eV at +2 and 0.03 eV at +1.", "At a charge of +4 the defect can capture an electron from the conduction-band bottom, which frees 2.74 eV. The atoms then move, by 1.0 amu^½ Å in mass-weighted distance, and give 0.74 eV to phonons, so the emission peaks at 2.00 eV. Of that relaxation, 0.30 eV is the correction for the cell's size, mostly for the ions' polarisation beyond it. The motion and its forces are only those within the cell. By the forces that set off that motion, the phonons' mean energy is 82 meV, and so the Huang–Rhys factor is 9.1. That makes the band 0.58 eV wide at half its height in the cold, and 0.61 eV at 300 K. The two states' parabolas cross 1.3 eV up, which is the classical barrier to capture without light. Any error in HSE06's gap passes into these energies. Stiff modes rule the phonons' mean energy, so the Huang–Rhys factor is a lower bound. This isn't the light of a transition within Co's own d or f shells, which wasn't calculated. This hybrid's light, as it's calculated here, wasn't checked against measurement.", "Where Co has a partly filled d or f shell, its levels are less sure, since its starting structures and spins come from semilocal functionals, and a hybrid too can misplace such a shell.", "These further numbers aren't settled. A state at a charge of +5 isn't counted, since some of the charge is in a band. If it is counted, then by HSE06's own states, at +5, +4, +3, +2 and +1, (+5/+4) lies 0.27 eV above the valence-band top. The energy of so spread a hole depends on the cell. At its one k-point, the perfect crystal's highest filled level lies 0.15 eV below the valence-band top, and the hole gains up to 0.16 eV by exchange with itself.", "In such a compound of Ti, HSE06's gap may be too wide as well as too narrow, and the levels' depths err with it."], "on DD-RSH-CAM": ["Our DFT code then relaxed the perfect cell and seven of the defect's structures in DD-RSH-CAM, on the same lattice. The perfect cell's atoms moved by up to 0.02 Å, which gained 0.12 eV, and the defect's structures were given the same moves beforehand. The valence-band top and the gap of 4.12 eV are DD-RSH-CAM's by our DFT code for the crystal's own cell, whose atoms were relaxed likewise, but on a k-mesh and with its symmetry kept. That widened the gap by 0.07 eV. DD-RSH-CAM's share of exact exchange falls from 100% at short range to 14% at long range, which is the inverse of the crystal's electronic permittivity, and is half way between at 0.3 Å. Where a band edge is made of d levels whose shell isn't full, DD-RSH-CAM's gap can be far too wide: by 1 to 3 eV in the monoxides from MnO to NiO (Liu et al., 2020, J. Phys.: Condens. Matter 32, 015502). In our tests it is 0.7 eV too wide in TiO₂, whose shell is empty, and in LiCoO₂, whose cobalt has no moment, it is 6.5 eV where HSE06 gives 4.2.", "At each structure's end our DFT code searched for a lower electronic state, with the net spin free. The atoms were held in that search, so it can miss a state that is lower only once they have moved. At a charge of +4 the state that counts is that search's, with one unpaired electron, and lies 0.05 eV below the state with one unpaired electron from which the search began, which is part of its gain on relaxing. At a charge of +3 the state that counts is that search's, with four unpaired electrons, and lies 0.79 eV below the state with no net spin from which the search began, which is part of its gain on relaxing. At a charge of +2 the state that counts is that search's, with three unpaired electrons, and lies 0.91 eV below the state with one unpaired electron from which the search began, which is part of its gain on relaxing.", "At a charge of +3 the defect was also relaxed from the structure and spin that it has in HSE06, which gave no clearly lower state that it holds tightly.", "With r²SCAN, VASP also relaxed the states that are stable or nearly so in a larger supercell, of 192 atoms whose images lie 13.0 Å apart, and corrected them likewise. That changed their energies by −0.01 eV at +5, +0.13 eV at +4, +0.07 eV at +3, +0.03 eV at +2 and +0.02 eV at +1. DD-RSH-CAM wasn't run in that cell, and its energies at those charges are given the same changes. Any other charge takes the change of the nearest one that was repeated.", "As the Fermi level rises through the gap, the defect's charge goes from +4 to +3, then +2, then +1, then 0. (+4/+3) lies 0.08 eV above the valence-band top and 4.04 eV below the conduction-band bottom. (+3/+2) lies 1.98 eV above the valence-band top and 2.14 eV below the conduction-band bottom. (+2/+1) lies 3.70 eV above the valence-band top and 0.41 eV below the conduction-band bottom. (+1/0) isn't settled: at a charge of 0, a further electron may well be held like the one before it, but this method can't show by how much. It isn't known whether the defect can turn negative.", "Counting from the valence-band top, the study from r²SCAN's energies, in HSE06's gap of 3.4 eV, has (+4/+3) at 0.74 eV; (+3/+2) at 2.22 eV; (+2/+1) at 2.57 eV; (+1/0) not settled. That puts (+4/+3) 2.64 eV, (+3/+2) 1.16 eV and (+2/+1) 0.80 eV below HSE06's conduction-band bottom.", "At a charge of +3, with four unpaired electrons and 82% of the atoms' spin on one Co, it has 6 O at 1.80 to 2.05 Å. At a charge of +4, with one unpaired electron and 72% of the atoms' spin on one Co, it has 6 O at 1.78 to 1.91 Å. At a charge of +2, with three unpaired electrons and 90% of the atoms' spin on one Co, it has 6 O at 1.88 to 2.11 Å. At a charge of +1, with two unpaired electrons and 71% of the atoms' spin on one Co, it has 6 O at 1.90 to 2.14 Å.", "In DD-RSH-CAM some of the charge is in a band at a charge of +5, so that state is left out.", "The defect's own relaxation in DD-RSH-CAM gained 0.29 eV at +4, 0.97 eV at +3, 1.09 eV at +2 and 0.51 eV at +1.", "At a charge of +3 the defect can capture an electron from the conduction-band bottom, which frees 2.14 eV. The atoms then move, by 1.2 amu^½ Å in mass-weighted distance, and give 1.01 eV to phonons, so the emission peaks at 1.13 eV. Of that relaxation, 0.36 eV is the correction for the cell's size, mostly for the ions' polarisation beyond it. The motion and its forces are only those within the cell. By the forces that set off that motion, the phonons' mean energy is 84 meV, and so the Huang–Rhys factor is 12. That makes the band 0.69 eV wide at half its height in the cold, and 0.72 eV at 300 K. The two states' parabolas cross 0.31 eV up, which is the classical barrier to capture without light. Any error in DD-RSH-CAM's gap passes into these energies. Stiff modes rule the phonons' mean energy, so the Huang–Rhys factor is a lower bound. This isn't the light of a transition within Co's own d or f shells, which wasn't calculated. This hybrid's light, as it's calculated here, wasn't checked against measurement.", "Where Co has a partly filled d or f shell, its levels are less sure, since its starting structures and spins come from semilocal functionals, and a hybrid too can misplace such a shell. That near the valence-band top, and at so high a charge, (+4/+3) may not lie in the gap at all, given the error of the correction for the cell's size.", "These further numbers aren't settled. A state at a charge of +5 isn't counted, since some of the charge is in a band. If it is counted, then by DD-RSH-CAM's own states, at +5, +4, +3, +2 and +1, (+5/+3) lies 0.27 eV above the valence-band top. The energy of so spread a hole depends on the cell. At its one k-point, the perfect crystal's highest filled level lies 0.15 eV below the valence-band top, and the hole gains up to 0.28 eV by exchange with itself."]}, "run_times": ["HSE06 single point, with a search for lower states, in our DFT code (78 atoms): 19 s on one H200.", "HSE06 relaxation, with a search for lower states, in our DFT code (78 atoms): 16 s on one H200.", "HSE06 band edges of the host in our DFT code (6 atoms): 11 s on 16 vCPUs (AMD EPYC).", "HSE06 relaxation of the host's own cell in our DFT code (6 atoms): 34 s on 8 vCPUs (Intel Xeon).", "HSE06 band edges of the host in our DFT code (6 atoms): 11 s on 8 vCPUs (AMD EPYC).", "HSE06 relaxation, with a search for lower states, in our DFT code, 7 runs (79 atoms): 878 to 6,450 s each on 8 vCPUs (AMD EPYC, Intel Xeon).", "DD-RSH-CAM single point, with a search for lower states, in our DFT code (78 atoms): 27 s on one H200.", "DD-RSH-CAM relaxation, with a search for lower states, in our DFT code (78 atoms): 14 s on one H200.", "DD-RSH-CAM band edges of the host in our DFT code (6 atoms): 13 s on 16 vCPUs (AMD EPYC).", "DD-RSH-CAM relaxation of the host's own cell in our DFT code (6 atoms): 21 s on 8 vCPUs (AMD EPYC).", "DD-RSH-CAM band edges of the host in our DFT code (6 atoms): 43 s on 8 vCPUs (Intel Xeon).", "DD-RSH-CAM relaxation, with a search for lower states, in our DFT code, 7 runs (79 atoms): 5,383 to 12,966 s each on 8 vCPUs (AMD EPYC, Intel Xeon).", "HSE06 single point, with a search for lower states, in our DFT code (79 atoms): 124 s on 8 vCPUs (AMD EPYC).", "DD-RSH-CAM single point, with a search for lower states, in our DFT code (79 atoms): 3,237 s on 8 vCPUs (Intel Xeon).", "HSE06 single point of a reference in our DFT code (2 atoms): 372 s on 8 vCPUs (AMD EPYC).", "r²SCAN single point, with a search for lower states, in our DFT code, 5 runs (78 to 79 atoms): 90 to 264 s each on 8 vCPUs (AMD EPYC, Intel Xeon).", "r²SCAN single point of a reference in our DFT code (2 atoms): 17 s on 8 vCPUs (AMD EPYC).", "G₀W₀ of the host in our DFT code (6 atoms): 21 s on 16 vCPUs (Intel Xeon).", "G₀W₀ of a doped supercell in our DFT code (79 atoms): 51 s on 16 vCPUs (Intel Xeon)."]}